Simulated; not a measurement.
{"formula": "SrCeO3", "space_group": "Pnma", "property": "dielectric response", "method": {"name": "r²SCAN perturbation theory, at 0 K", "program": "dft", "known_error": "In our tests against measurements, in r²SCAN, electronic permittivities under 5, in transition metals' compounds, were typically 10% off (4 crystals), and static ones from 20 to 40 were 16% off (20, mostly measured at room temperature)."}, "notes": ["The indices and the reflectance, at normal incidence, hold well below the gap and above the vibrations, and the polarisability is by Clausius and Mossotti's relation. A single permittivity is a mean over directions, and the single index and the reflectance follow from the mean electronic permittivity. The principal indices are listed lowest first, and the birefringence is their spread.", "Tensors have x along a and y in the plane of a and b, and a Born tensor is that of the atom at its site's listed position, with a row for each direction of the field. An element's sites are numbered in the structure's order.", "The listed frequencies are harmonic, at Γ and transverse, with each degenerate set given once. Stability away from Γ wasn't calculated.", "The remaining notes are on the crystal's structure and ground state.", "The gap in r²SCAN is typically 20 to 30% too narrow, by our tests."], "caution": "The crystal's structure or ground state is in some doubt; see the notes after the results.", "structure": {"cell": {"a": 6.172, "b": 8.599, "c": 6.008}, "sites": [["Sr", "4c", 0.0479, 0.25, 0.4864], ["Ce", "4a", 0, 0, 0], ["O", "4c", 0.4542, 0.25, 0.6083], ["O", "8d", 0.2015, 0.5585, 0.7009]], "relaxed_in": "r²SCAN", "starting_structure": "a calculated one from the Materials Project"}, "values": {"static_permittivity": 27.4, "electronic_permittivity": 4.76, "ionic_permittivity": 22.6, "refractive_index": 2.18, "principal_refractive_indices": [2.168, 2.186, 2.189], "birefringence": 0.021, "reflectance_below_the_gap": 0.138, "electronic_polarisability_Å3_per_formula_unit": 10.6, "static_permittivity_tensor": [[22.7, 0, 0], [0, 35.6, 0], [0, 0, 23.9]], "electronic_permittivity_tensor": [[4.79, 0, 0], [0, 4.7, 0], [0, 0, 4.78]], "born_charges_e": [{"site": "Sr", "mean": 2.44, "tensor": [[2.46, 0, 0.22], [0, 2.35, 0], [0.14, 0, 2.51]]}, {"site": "Ce", "mean": 5.53, "tensor": [[5.58, -0.14, -0.34], [-0.37, 5.47, -0.48], [0.4, 0.72, 5.54]]}, {"site": "O1", "mean": -2.65, "tensor": [[-1.58, 0, -0.1], [0, -4.49, 0], [-0.03, 0, -1.88]]}, {"site": "O2", "mean": -2.66, "tensor": [[-3.23, 0.15, 1.48], [0.13, -1.66, 0.07], [1.45, 0.03, -3.08]]}], "infrared_active_frequencies_cm-1": [73, 87, 94, 114, 133, 141, 156, 178, 183, 195, 203, 212, 214, 227, 243, 290, 292, 315, 328, 334, 354, 364, 367, 390, 408], "permittivity_that_each_adds": [4.51, 0.42, 0.27, 0.89, 1.18, 0.58, 0.19, 2.15, 1.69, 0.13, 0.16, 0.0, 0.2, 1.05, 1.87, 1.12, 1.73, 0.84, 0.19, 0.14, 0.14, 0.89, 1.53, 0.77, 0.01], "other_optical_frequencies_cm-1": [77, 99, 101, 109, 111, 116, 119, 120, 140, 156, 162, 182, 195, 198, 225, 236, 268, 276, 285, 313, 316, 323, 324, 341, 341, 347, 363, 373, 399, 586, 638, 657], "highest_polar_longitudinal_frequency_cm-1": 603}, "ground_state": {"method": "r²SCAN", "program": "dft", "energy_above_hull_meV_per_atom": 21, "magnetic_order": "none"}, "notes_on_the_results": {"notes": ["Of the 22.6 that the ions add to the mean permittivity, 4.51 comes from the vibration at 73 cm⁻¹ (kinetic energy 47% O, 37% Ce and 16% Sr), 2.15 from that at 178 cm⁻¹ (65% Ce and 30% O) and 1.87 from that at 243 cm⁻¹ (59% O and 32% Ce). The polar vibrations' mean frequency, weighted by what each adds and taken over inverse squares, is 129 cm⁻¹.", "The lowest optical vibration's kinetic energy is 47% O, 37% Ce and 16% Sr, and the highest one's 100% O.", "The structure's symmetry forbids piezoelectricity.", "The remaining notes are on the crystal's structure and ground state.", "Learned potentials relaxed some other structures of this formula and put them higher, and DFT didn't calculate them, so one may still be lower."]}, "run_times": {"this_property": ["r²SCAN DFPT Γ-point phonons, permittivity and Born charges with their ground state (20 atoms, 72 k-points, 288-point k-mesh for the field's response in a reduced basis): 2.1 min on one H100 GPU."]}}